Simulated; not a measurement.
{"formula": "BiCu2GaSe4", "space_group": "I-42m", "property": "large polarons", "method": {"name": "r²SCAN+rVV10, by Fröhlich's model and Feynman's solution of it, from the band masses, the Born charges and the vibrations at Γ, with the response to a field in r²SCAN", "program": "dft", "known_error": "In our tests on six simple semiconductors and halides, the electrons' coupling lay within 20% of the value that follows from measurements in five (listed by Devreese, arXiv:cond-mat/0004497) and was half of it in CuCl (whose measured phonon we took from memory), and holes, edges of d or f bands and compounds of Pb, Bi or Po weren't tested."}, "notes": ["Spin–orbit coupling is left out. Where an edge is made of the levels of Bi or Se, other than s levels, it can change that carrier's mass severalfold, and the other values change with the mass.", "Masses are in electron masses, at the polar phonons' energy from each band edge, and α is the Fröhlich coupling. The model leaves out short-range forces, which can trap a carrier whatever its α.", "Here k is in the reciprocal vectors of the cell that is given.", "The remaining notes are on the crystal's structure and ground state.", "The ground state's two gaps alone don't show whether spin–orbit coupling has inverted the bands.", "r²SCAN+rVV10 puts Cu's and Ag's filled d levels too high, so such a compound's gap is typically 0.6 to 1.1 eV too narrow, and can close.", "With spin–orbit coupling a gap in r²SCAN+rVV10 is usually too narrow, unless the bands are inverted, so it needn't be nearer the real one than the gap without."], "caution": "Some of these results are doubtful; see the notes after them.", "structure": {"cell": {"a": 5.908, "c": 11.109}, "sites": [["Bi", "2a", 0, 0, 0], ["Cu", "4d", 0, 0.5, 0.25], ["Ga", "2b", 0, 0, 0.5], ["Se", "8i", 0.2191, 0.2191, 0.3574]], "relaxed_in": "r²SCAN+rVV10", "starting_structure": "a calculated one from the Alexandria database"}, "values": {"electron_frohlich_coupling": null, "electron_polaron_binding_meV": null, "electron_polaron_mass_m_e": null, "hole_frohlich_coupling": null, "hole_polaron_binding_meV": null, "hole_polaron_mass_m_e": null, "mean_longitudinal_polar_phonon_meV": null}, "ground_state": {"method": "r²SCAN+rVV10", "program": "dft", "energy_above_hull_meV_per_atom": 89, "magnetic_order": "none"}, "notes_on_the_results": {"notes": ["A polar vibration is so soft that the coupling depends on small errors in the forces. The lowest polar one lies at 30 cm⁻¹, and its kinetic energy is 42% Se, 29% Cu and 29% Bi. Adding (2.5 meV)² to the square of each vibration's energy changes the coupling by more than our limit of 8%.", "ε∞ is 10.67 and ε₀ is 15.6, and 1/ε∞ − 1/ε₀, as a mean over directions, is 0.0288. The longitudinal polar modes that screen most lie between 4 and 30 meV. One mean stands for them only roughly. Of all this, only ε∞ counts as a value.", "Electrons, at the zone-boundary point k = (0, 0, 1): the conductivity mass is 0.55, and α uses ⟨√m⟩² = 0.59. Summed over the polar modes, α is 0.67, and with a mean phonon of 16 meV the length √(ħ/2mω) is 20.1 Å. The polaron is bound by 10.8 meV, and its mass is 0.63. With the band's anisotropy, the coupling is taken to add to the polaron's mass as α = 0.77 would in a round band. By direction and band, the masses run from about 0.42 to 1.4 or more, so one mass stands for them only roughly. None of these numbers for the electrons counts as a value, since they rest on that soft vibration.", "Holes, at the zone-boundary point k = (0.5, 0, 0.5): the conductivity mass is 0.63, and α uses ⟨√m⟩² = 0.72. Summed over the polar modes, α is 0.73, and with a mean phonon of 16 meV the length √(ħ/2mω) is 18.2 Å. The polaron is bound by 11.8 meV, and its mass is 0.74. With the band's anisotropy, the coupling is taken to add to the polaron's mass as α = 0.88 would in a round band. By direction and band, the masses run from about 0.45 to 2.6 or more, so one mass stands for them only roughly. None of these numbers for the holes counts as a value, since they rest on that soft vibration, and since in r²SCAN+rVV10 another valley at a point near k = (0.57, 0, 0), or a flat stretch of the band, lies within 0.05 eV of their edge, and the model leaves that out.", "The stiffness against its softest strain is too small, or too uncertain, to tell whether the structure is mechanically stable.", "With so narrow a calculated gap, ε∞ and a light band's mass can be far off, and the polarons' values with them."]}, "run_times": {"this_property": ["r²SCAN+rVV10 finite-difference Γ-point phonons with their ground state (8 atoms, 147 k-points): 31 s on 16 vCPUs (AMD EPYC).", "r²SCAN DFPT permittivity and Born charges with their ground state (8 atoms, 147 k-points, further k-points of its own for the field's response): 32 s on 16 vCPUs (Intel Xeon).", "r²SCAN+rVV10 single point with band energies, 3 runs (8 atoms, 147 k-points): from 18 s (bands at 14 k-points) to 29 s (bands at 49 k-points) on 4 vCPUs (Intel Xeon), summing to 66 s.", "r²SCAN+rVV10 single point with band energies (8 atoms, 147 k-points, bands at 105 k-points): 22 s on 16 vCPUs (Intel Xeon).", "Together these used 27 vCPU-minutes."]}}